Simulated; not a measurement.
{"material": "PtSn₄ on GaAs(001)", "family": "metallic compounds on III–V and II–VI semiconductors", "design": {"semiconductor": "GaAs", "face": "(001)", "contact": "PtSn4"}, "name": "PtSn₄ on GaAs(001)", "semiconductor": "GaAs", "semiconductor_face": "(001)", "contact": "PtSn4", "contact_structure": "relaxed from COD 1522862", "contact_space_group": "Ccce", "spin": "none, so any magnetic order is left out", "terminating_element": null, "segregated_element": null, "method": "Periodic cells of alternating semiconductor and contact, each with two interfaces and its own orientation of the contact, which takes the strain. The learned potential PET-MAD chose each cell's endings and arrangement. Our DFT code then relaxed all but the semiconductor's middle in r²SCAN (PAW, 480 eV). A barrier joins r²SCAN's Fermi level to the bulk's HSE06 band edges through the electrostatic potential in that middle, with spin–orbit coupling in the valence edge. It and the interface energy are means of the cell's two interfaces. The interface energy is against the bulk semiconductor and the strained contact, whose strain energy is the learned potential's, at the chemical potentials given, which are in the middle of any range that is left free, and against the pure element for any added atoms. That with no reservoir has each cell at the potentials that favour it least, of those that the two crystals allow. A relaxation has settled once its forces are under 0.12 eV/Å and the next step promises under 0.03 eV, or once they are under 0.35 eV/Å and two steps have gained under 0.03 eV.", "check_against_measurements": {"summary": "This method failed its comparison with measurements on such contacts. Against 47 published barriers of cleanly laid contacts on III–V crystals, nearly all pure metals and two on an antimony-covered face, it was 0.30 eV off (root mean square), and 0.19 eV too low on average. The difference between two contacts on one crystal was 0.22 eV off, which is worse than the 0.17 eV of predicting none, though the difference between two semiconductors under one metal did beat that. These compounds, the ordered alloys and interface energies are unchecked. So these values are this method's, and aren't known to be a real contact's.", "properties": {}}, "notes": ["arsenic's chemical potential is against its layers as r²SCAN relaxed them, which lie much further apart than in grey arsenic", "every interface is clean and at 0 K; the search lets the outer 3 to 4 Å of each crystal mix, which for a reactive metal can take up most or all of the contact, as that may be only 11 Å thick", "the search is short and can miss the lowest arrangement, and the barriers have no image lowering or band bending", "the k-mesh is shifted to leave out the zone's centre, so states at a band's very edge aren't sampled; a negative barrier means that the Fermi level lies in the band, and its size is rough", "VASP supplied the band edges' small steps from the k-mesh to the true extrema, and the spin–orbit shift"], "caution": "Some of these results are doubtful; see the notes after them.", "electron_barrier_eV": 0.69, "hole_barrier_eV": 0.53, "hse06_band_gap_eV": 1.23, "interface_energy_J_per_m2": 0.65, "interface_energy_with_no_reservoir_J_per_m2": 0.94, "values_are": "means over the cells", "cells_without_a_result": 0, "barrier_standard_error_eV": 0.1, "barrier_standard_error_is": "from the 0.14 eV by which such a contact's cells usually scatter", "chemical_potentials_against_the_elements_eV": {"Ga": -0.45, "As": -0.45, "Pt": -0.8, "Sn": -0.2}, "cells": [{"contact_face": "(110)", "contact_strains_percent": [-1.5, -3.9], "area_angstrom2": 80.4, "formula": "As45Ga40Pt10Sn37", "electron_barrier_eV": 0.75, "hole_barrier_eV": 0.47, "interface_energy_J_per_m2": 0.59, "k_mesh": [4, 4, 1], "largest_force_eV_per_angstrom": 0.047, "relaxation_settled": true, "thickest_mixed_layer_angstrom": 0.0, "contact_atoms": 47, "contact_atoms_over_3.6_angstrom_from_the_semiconductors": 34, "structure_from_the_learned_potential": {"lattice_angstrom": [[4.01, 8.019, 0.0], [-8.019, 4.01, 0.0], [-2.761, -1.163, 39.081]], "species": ["Sn", "Sn", "Sn", "Pt", "Pt", "Sn", "Sn", "Sn", "Sn", "Sn", "Sn", "As", "As", "As", "As", "As", "Ga", "Ga", "Ga", "Ga", "Ga", "As", "As", "As", "As", "As", "Ga", "Ga", "Ga", "Ga", "Ga", "As", "As", "As", "As", "As", "Ga", "Ga", "Ga", "Ga", "Ga", "As", "As", "As", "As", "As", "Ga", "Ga", "Ga", "Ga", "Ga", "As", "As", "As", "As", "As", "Ga", "Ga", "Ga", "Ga", "Ga", "As", "As", "As", "As", "As", "Ga", "Ga", "Ga", "Ga", "Ga", "As", "As", "As", "As", "As", "Ga", "Ga", "Ga", "Ga", "Ga", "As", "As", "As", "As", "As", "Ga", "Ga", "Ga", "Ga", "Ga", "As", "As", "As", "As", "As", "Sn", "Pt", "Sn", "Sn", "Sn", "Pt", "Sn", "Sn", "Sn", "Sn", "Pt", "Pt", "Sn", "Sn", "Sn", "Sn", "Sn", "Sn", "Sn", "Sn", "Pt", "Pt", "Sn", "Sn", "Sn", "Sn", "Sn", "Sn", "Sn", "Sn", "Pt", "Pt", "Sn", "Sn", "Sn", "Sn"], "cartesian_positions_angstrom": [[-5.829, 5.719, -16.041], [0.537, 6.69, -16.034], [-2.449, 5.862, -15.433], [-2.042, 3.278, -14.634], [-1.674, 8.471, -14.844], [-1.1, 0.79, -13.753], [-2.555, 11.156, -14.494], [-0.14, 4.006, -12.959], [-3.698, 8.193, -13.073], [-4.064, 3.869, -13.034], [0.145, 8.111, -12.936], [-0.038, 1.891, -11.409], [-0.012, 6.041, -11.295], [-3.942, 10.282, -11.483], [-3.982, 6.035, -11.454], [-4.017, 2.021, -11.148], [-6.01, 5.977, -9.999], [2.124, 5.989, -10.0], [-2.043, 6.024, -9.911], [-1.945, 2.009, -9.864], [-2.115, 10.016, -9.896], [2.008, 3.987, -8.572], [2.023, 7.982, -8.52], [-6.011, 4.017, -8.508], [-1.995, 4.025, -8.489], [-2.033, 8.014, -8.491], [-4.012, 4.009, -7.081], [0.023, 4.022, -7.1], [-4.036, 8.004, -7.089], [0.008, 8.01, -7.104], [-4.009, 12.037, -7.083], [-4.008, 1.996, -5.679], [-4.014, 6.01, -5.666], [-4.011, 10.019, -5.677], [0.002, 2.015, -5.675], [0.006, 6.015, -5.674], [2.005, 6.015, -4.253], [-2.005, 2.005, -4.253], [-2.005, 6.015, -4.253], [-2.005, 10.024, -4.253], [-6.015, 6.015, -4.253], [2.005, 8.019, -2.835], [-2.005, 4.01, -2.835], [-2.005, 8.019, -2.835], [-6.015, 4.01, -2.835], [2.005, 4.01, -2.835], [-4.01, 8.019, -1.418], [4.01, 8.019, -1.418], [0.0, 4.01, -1.418], [0.0, 8.019, -1.418], [-4.01, 4.01, -1.418], [-4.01, 10.024, 0.0], [0.0, 2.005, 0.0], [0.0, 6.015, 0.0], [-4.01, 2.005, 0.0], [-4.01, 6.015, 0.0], [-2.005, 6.015, 1.418], [-2.005, 10.024, 1.418], [-6.015, 6.015, 1.418], [2.005, 6.015, 1.418], [-2.005, 2.005, 1.418], [-2.005, 8.019, 2.835], [-6.015, 4.01, 2.835], [2.005, 4.01, 2.835], [2.005, 8.019, 2.835], [-2.005, 4.01, 2.835], [0.0, 4.01, 4.253], [0.0, 8.019, 4.253], [-4.01, 4.01, 4.253], [-4.01, 8.019, 4.253], [0.0, 0.0, 4.253], [-0.014, 6.013, 5.665], [-3.998, 2.006, 5.669], [-4.006, 6.019, 5.667], [-4.01, 10.028, 5.678], [-0.005, 1.995, 5.684], [-1.988, 10.032, 7.084], [1.986, 6.039, 7.08], [-2.013, 6.016, 7.099], [-6.005, 6.013, 7.086], [-2.009, 1.992, 7.118], [-1.96, 4.015, 8.519], [-6.018, 8.038, 8.496], [-2.028, 8.029, 8.519], [-5.959, 4.012, 8.505], [1.895, 7.996, 8.547], [-4.026, 12.018, 9.785], [-3.938, 3.944, 9.959], [0.056, 4.111, 9.962], [-4.043, 8.017, 9.923], [-0.134, 7.97, 10.073], [-0.173, 1.99, 11.184], [-3.701, 6.027, 11.309], [-4.022, 10.084, 11.287], [-3.918, 1.984, 11.471], [-0.104, 5.96, 11.596], [-6.008, 5.406, 12.519], [-1.915, 1.791, 12.938], [2.063, 6.898, 12.926], [-2.047, 10.593, 12.97], [-1.606, 4.53, 13.608], [-3.799, 6.173, 13.828], [-1.853, 7.803, 14.609], [0.101, 1.97, 14.695], [0.722, 9.566, 15.186], [-5.417, 8.226, 14.646], [-1.842, 10.329, 15.69], [0.124, 4.42, 15.802], [1.454, 6.834, 16.1], [-4.473, 4.675, 15.892], [-7.639, 4.02, 16.86], [-1.556, 6.166, 17.048], [-3.737, 8.883, 17.151], [-1.651, 2.913, 17.303], [1.27, 4.406, 18.285], [-4.884, 2.357, 18.243], [2.677, 6.752, 18.682], [-3.382, 4.729, 18.441], [0.144, 7.761, 18.922], [-5.938, 5.657, 18.726], [-0.973, 1.254, 19.918], [-3.218, 7.233, 19.813], [-3.126, 10.46, 20.293], [-1.109, 4.592, 20.186], [1.694, 6.211, 21.323], [-4.04, 3.863, 20.969], [-0.895, 7.117, 21.31], [-6.602, 4.915, 21.258], [0.564, 9.258, 22.207], [-5.609, 7.363, 21.782], [-0.754, 3.186, 24.315], [-2.547, 8.795, 22.83]]}, "structure_relaxed_in_r2scan": {"lattice_angstrom": [[4.01, 8.019, 0.0], [-8.019, 4.01, 0.0], [-2.713, -1.138, 39.096]], "species": ["Sn", "Sn", "Sn", "Pt", "Pt", "Sn", "Sn", "Sn", "Sn", "Sn", "Sn", "As", "As", "As", "As", "As", "Ga", "Ga", "Ga", "Ga", "Ga", "As", "As", "As", "As", "As", "Ga", "Ga", "Ga", "Ga", "Ga", "As", "As", "As", "As", "As", "Ga", "Ga", "Ga", "Ga", "Ga", "As", "As", "As", "As", "As", "Ga", "Ga", "Ga", "Ga", "Ga", "As", "As", "As", "As", "As", "Ga", "Ga", "Ga", "Ga", "Ga", "As", "As", "As", "As", "As", "Ga", "Ga", "Ga", "Ga", "Ga", "As", "As", "As", "As", "As", "Ga", "Ga", "Ga", "Ga", "Ga", "As", "As", "As", "As", "As", "Ga", "Ga", "Ga", "Ga", "Ga", "As", "As", "As", "As", "As", "Sn", "Pt", "Sn", "Sn", "Sn", "Pt", "Sn", "Sn", "Sn", "Sn", "Pt", "Pt", "Sn", "Sn", "Sn", "Sn", "Sn", "Sn", "Sn", "Sn", "Pt", "Pt", "Sn", "Sn", "Sn", "Sn", "Sn", "Sn", "Sn", "Sn", "Pt", "Pt", "Sn", "Sn", "Sn", "Sn"], "cartesian_positions_angstrom": [[-5.847, 5.77, -16.001], [0.485, 6.702, -16.038], [-2.512, 5.846, -15.426], [-2.034, 3.27, -14.629], [-1.689, 8.452, -14.86], [-1.113, 0.78, -13.737], [-2.52, 11.224, -14.434], [-0.154, 4.012, -12.936], [-3.714, 8.21, -13.086], [-4.011, 3.871, -12.977], [0.134, 8.119, -12.934], [-0.017, 1.885, -11.408], [-0.012, 6.056, -11.288], [-3.939, 10.292, -11.468], [-3.981, 6.054, -11.444], [-4.016, 2.01, -11.12], [-5.999, 5.972, -9.992], [2.124, 5.989, -10.001], [-2.04, 6.033, -9.91], [-1.924, 2.006, -9.869], [-2.117, 10.014, -9.882], [2.007, 3.986, -8.564], [2.025, 7.98, -8.515], [-6.005, 4.017, -8.497], [-1.991, 4.025, -8.492], [-2.031, 8.015, -8.475], [-4.004, 4.005, -7.081], [0.023, 4.022, -7.1], [-4.036, 8.002, -7.084], [0.011, 8.01, -7.1], [-4.007, 12.036, -7.081], [-4.007, 1.996, -5.675], [-4.013, 6.007, -5.663], [-4.012, 10.019, -5.674], [0.0, 2.015, -5.673], [0.006, 6.016, -5.671], [2.005, 6.015, -4.253], [-2.005, 2.005, -4.253], [-2.005, 6.015, -4.253], [-2.005, 10.024, -4.253], [-6.015, 6.015, -4.253], [2.005, 8.019, -2.835], [-2.005, 4.01, -2.835], [-2.005, 8.019, -2.835], [-6.015, 4.01, -2.835], [2.005, 4.01, -2.835], [-4.01, 8.019, -1.418], [4.01, 8.019, -1.418], [0.0, 4.01, -1.418], [0.0, 8.019, -1.418], [-4.01, 4.01, -1.418], [-4.01, 10.024, 0.0], [0.0, 2.005, 0.0], [0.0, 6.015, 0.0], [-4.01, 2.005, 0.0], [-4.01, 6.015, 0.0], [-2.005, 6.015, 1.418], [-2.005, 10.024, 1.418], [-6.015, 6.015, 1.418], [2.005, 6.015, 1.418], [-2.005, 2.005, 1.418], [-2.005, 8.019, 2.835], [-6.015, 4.01, 2.835], [2.005, 4.01, 2.835], [2.005, 8.019, 2.835], [-2.005, 4.01, 2.835], [0.0, 4.01, 4.253], [0.0, 8.019, 4.253], [-4.01, 4.01, 4.253], [-4.01, 8.019, 4.253], [0.0, 0.0, 4.253], [-0.013, 6.014, 5.664], [-3.997, 2.006, 5.669], [-4.008, 6.018, 5.662], [-4.008, 10.03, 5.676], [0.0, 1.996, 5.68], [-1.988, 10.034, 7.084], [1.991, 6.031, 7.077], [-2.017, 6.018, 7.092], [-6.003, 6.01, 7.084], [-2.002, 1.993, 7.111], [-1.955, 4.017, 8.506], [-6.011, 8.031, 8.484], [-2.029, 8.031, 8.506], [-5.953, 4.013, 8.505], [1.902, 7.997, 8.536], [-4.022, 12.02, 9.791], [-3.928, 3.934, 9.955], [0.063, 4.119, 9.946], [-4.039, 8.014, 9.919], [-0.123, 7.963, 10.047], [-0.165, 2.01, 11.18], [-3.694, 6.013, 11.28], [-4.029, 10.071, 11.291], [-3.929, 1.97, 11.445], [-0.102, 5.972, 11.56], [-5.999, 5.409, 12.504], [-1.936, 1.8, 12.912], [2.046, 6.929, 12.905], [-2.045, 10.601, 12.961], [-1.6, 4.501, 13.591], [-3.77, 6.132, 13.793], [-1.94, 7.839, 14.631], [0.052, 1.917, 14.685], [0.686, 9.54, 15.142], [-5.468, 8.129, 14.608], [-1.861, 10.337, 15.7], [0.118, 4.386, 15.788], [1.464, 6.799, 16.072], [-4.472, 4.67, 15.874], [-7.63, 4.035, 16.874], [-1.552, 6.142, 17.033], [-3.74, 8.889, 17.223], [-1.68, 2.885, 17.25], [1.282, 4.38, 18.265], [-4.888, 2.389, 18.271], [2.658, 6.748, 18.722], [-3.382, 4.727, 18.421], [0.143, 7.772, 18.924], [-5.929, 5.642, 18.734], [-0.971, 1.244, 19.943], [-3.186, 7.251, 19.824], [-3.143, 10.465, 20.355], [-1.124, 4.621, 20.1], [1.678, 6.191, 21.308], [-4.017, 3.908, 20.984], [-0.867, 7.124, 21.326], [-6.606, 4.94, 21.258], [0.575, 9.302, 22.2], [-5.612, 7.382, 21.82], [-0.723, 3.258, 24.336], [-2.496, 8.804, 22.893]]}}, {"contact_face": "(010)", "contact_strains_percent": [-1.5, -2.0], "area_angstrom2": 80.4, "formula": "As45Ga40Pt8Sn36", "electron_barrier_eV": 0.63, "hole_barrier_eV": 0.6, "interface_energy_J_per_m2": 0.7, "rough_electron_barriers_at_the_semiconductors_upper_and_lower_faces_from_the_field_in_its_middle_eV": [0.55, 0.71], "k_mesh": [4, 4, 1], "largest_force_eV_per_angstrom": 0.111, "relaxation_settled": true, "thickest_mixed_layer_angstrom": 0.0, "contact_atoms": 44, "contact_atoms_over_3.6_angstrom_from_the_semiconductors": 32, "structure_from_the_learned_potential": {"lattice_angstrom": [[4.01, 8.019, 0.0], [-8.019, 4.01, 0.0], [-1.135, -4.083, 38.216]], "species": ["Sn", "Sn", "Sn", "Sn", "Sn", "Sn", "Sn", "Sn", "Pt", "Pt", "Pt", "Pt", "Sn", "Sn", "Sn", "Sn", "Sn", "Sn", "Sn", "As", "As", "As", "As", "As", "Ga", "Ga", "Ga", "Ga", "Ga", "As", "As", "As", "As", "As", "Ga", "Ga", "Ga", "Ga", "Ga", "As", "As", "As", "As", "As", "Ga", "Ga", "Ga", "Ga", "Ga", "As", "As", "As", "As", "As", "Ga", "Ga", "Ga", "Ga", "Ga", "As", "As", "As", "As", "As", "Ga", "Ga", "Ga", "Ga", "Ga", "As", "As", "As", "As", "As", "Ga", "Ga", "Ga", "Ga", "Ga", "As", "As", "As", "As", "As", "Ga", "Ga", "Ga", "Ga", "Ga", "As", "As", "As", "As", "As", "Ga", "Ga", "Ga", "Ga", "Ga", "As", "As", "As", "As", "As", "Sn", "Sn", "Sn", "Sn", "Sn", "Sn", "Sn", "Sn", "Sn", "Sn", "Sn", "Sn", "Sn", "Pt", "Pt", "Pt", "Pt", "Sn", "Sn", "Sn", "Sn", "Sn", "Sn", "Sn", "Sn"], "cartesian_positions_angstrom": [[-2.289, 1.226, -16.774], [-4.23, 10.523, -16.714], [0.402, 6.526, -16.65], [-1.512, 9.26, -16.611], [-4.221, 7.26, -16.549], [0.52, 3.179, -16.51], [-2.27, 4.72, -16.474], [-5.613, 4.467, -16.441], [-0.024, 0.813, -15.303], [-3.812, 2.861, -15.196], [2.121, 4.93, -15.135], [-1.845, 7.05, -15.036], [-1.407, 2.637, -13.902], [2.279, 7.252, -13.902], [-0.246, 5.201, -13.704], [-0.257, 8.622, -13.513], [-3.899, 8.025, -13.431], [-4.383, 4.026, -12.895], [-7.221, 4.232, -12.755], [-3.921, 9.969, -11.454], [-4.017, 6.174, -11.425], [0.003, 6.378, -11.371], [0.002, 2.278, -11.348], [-4.046, 2.015, -11.236], [2.004, 5.985, -10.025], [-1.964, 5.995, -9.997], [-6.017, 6.076, -9.919], [-1.934, 1.925, -9.911], [-2.034, 9.951, -9.854], [-2.021, 3.992, -8.559], [-6.02, 4.014, -8.541], [2.03, 7.953, -8.519], [2.023, 4.047, -8.506], [-2.024, 7.953, -8.479], [-0.016, 4.025, -7.117], [-4.014, 4.005, -7.11], [-8.006, 4.018, -7.089], [0.011, 8.003, -7.097], [-4.013, 8.02, -7.058], [-4.007, 1.997, -5.687], [-4.014, 6.001, -5.672], [-4.005, 10.033, -5.666], [-0.001, 2.018, -5.685], [-0.001, 6.009, -5.674], [2.005, 6.015, -4.253], [-2.005, 2.005, -4.253], [-2.005, 6.015, -4.253], [-2.005, 10.024, -4.253], [-6.015, 6.015, -4.253], [2.005, 8.019, -2.835], [-2.005, 4.01, -2.835], [-2.005, 8.019, -2.835], [-6.015, 4.01, -2.835], [2.005, 4.01, -2.835], [-4.01, 8.019, -1.418], [4.01, 8.019, -1.418], [0.0, 4.01, -1.418], [0.0, 8.019, -1.418], [-4.01, 4.01, -1.418], [-4.01, 10.024, 0.0], [0.0, 2.005, 0.0], [0.0, 6.015, 0.0], [-4.01, 2.005, 0.0], [-4.01, 6.015, 0.0], [-2.005, 6.015, 1.418], [-2.005, 10.024, 1.418], [-6.015, 6.015, 1.418], [2.005, 6.015, 1.418], [-2.005, 2.005, 1.418], [-2.005, 8.019, 2.835], [-6.015, 4.01, 2.835], [2.005, 4.01, 2.835], [2.005, 8.019, 2.835], [-2.005, 4.01, 2.835], [0.0, 4.01, 4.253], [0.0, 8.019, 4.253], [-4.01, 4.01, 4.253], [-4.01, 8.019, 4.253], [0.0, 0.0, 4.253], [0.004, 6.013, 5.683], [-4.008, 2.001, 5.672], [-4.013, 6.016, 5.675], [-4.017, 10.026, 5.682], [0.004, 2.004, 5.685], [-2.009, 6.022, 7.081], [-2.004, 10.029, 7.077], [-2.009, 1.994, 7.089], [-6.008, 6.025, 7.101], [2.003, 6.02, 7.112], [-2.01, 8.027, 8.489], [-2.057, 4.008, 8.512], [-5.962, 4.006, 8.526], [2.046, 8.032, 8.542], [1.967, 4.007, 8.545], [-0.002, 8.059, 9.889], [-4.012, 8.005, 9.904], [-0.09, 3.958, 9.927], [-7.933, 4.02, 9.941], [-4.001, 3.979, 10.024], [-0.106, 6.026, 11.261], [-3.907, 10.005, 11.321], [-4.054, 6.055, 11.422], [0.024, 9.965, 11.445], [0.006, 1.991, 11.43], [1.967, 6.067, 12.866], [-6.047, 6.978, 12.95], [-2.027, 6.683, 13.008], [-1.963, 1.116, 13.016], [-1.984, 9.691, 13.239], [-3.728, 11.424, 15.698], [-4.507, 3.503, 15.706], [-1.767, 5.546, 15.731], [-6.376, 6.077, 15.741], [-0.365, 8.262, 15.814], [-1.788, 2.186, 15.746], [-3.689, 8.196, 15.828], [1.653, 5.589, 15.801], [-4.052, 5.861, 17.297], [1.971, 7.894, 17.304], [-0.033, 3.843, 17.159], [-2.044, 9.878, 17.394], [0.257, 6.194, 18.691], [-5.693, 4.175, 18.788], [-4.396, 10.256, 18.801], [-2.38, 4.22, 18.732], [-5.729, 7.533, 18.698], [0.305, 9.517, 18.827], [-2.42, 7.574, 18.854], [-0.377, 1.545, 18.716]]}, "structure_relaxed_in_r2scan": {"lattice_angstrom": [[4.01, 8.019, 0.0], [-8.019, 4.01, 0.0], [-1.186, -4.071, 38.301]], "species": ["Sn", "Sn", "Sn", "Sn", "Sn", "Sn", "Sn", "Sn", "Pt", "Pt", "Pt", "Pt", "Sn", "Sn", "Sn", "Sn", "Sn", "Sn", "Sn", "As", "As", "As", "As", "As", "Ga", "Ga", "Ga", "Ga", "Ga", "As", "As", "As", "As", "As", "Ga", "Ga", "Ga", "Ga", "Ga", "As", "As", "As", "As", "As", "Ga", "Ga", "Ga", "Ga", "Ga", "As", "As", "As", "As", "As", "Ga", "Ga", "Ga", "Ga", "Ga", "As", "As", "As", "As", "As", "Ga", "Ga", "Ga", "Ga", "Ga", "As", "As", "As", "As", "As", "Ga", "Ga", "Ga", "Ga", "Ga", "As", "As", "As", "As", "As", "Ga", "Ga", "Ga", "Ga", "Ga", "As", "As", "As", "As", "As", "Ga", "Ga", "Ga", "Ga", "Ga", "As", "As", "As", "As", "As", "Sn", "Sn", "Sn", "Sn", "Sn", "Sn", "Sn", "Sn", "Sn", "Sn", "Sn", "Sn", "Sn", "Pt", "Pt", "Pt", "Pt", "Sn", "Sn", "Sn", "Sn", "Sn", "Sn", "Sn", "Sn"], "cartesian_positions_angstrom": [[-2.303, 1.212, -16.775], [-4.277, 10.501, -16.73], [0.357, 6.507, -16.687], [-1.499, 9.254, -16.62], [-4.202, 7.309, -16.555], [0.568, 3.16, -16.504], [-2.312, 4.746, -16.445], [-5.644, 4.415, -16.446], [-0.031, 0.789, -15.287], [-3.832, 2.849, -15.164], [2.116, 4.917, -15.091], [-1.858, 7.06, -14.995], [-1.406, 2.683, -13.959], [2.264, 7.256, -13.916], [-0.229, 5.213, -13.672], [-0.255, 8.627, -13.502], [-3.915, 8.02, -13.411], [-4.383, 4.035, -12.861], [-7.215, 4.254, -12.743], [-3.924, 9.979, -11.454], [-4.022, 6.182, -11.39], [-0.011, 6.389, -11.33], [0.025, 2.315, -11.328], [-4.037, 2.007, -11.223], [2.005, 5.982, -10.022], [-1.978, 5.992, -9.974], [-6.019, 6.074, -9.896], [-1.919, 1.933, -9.911], [-2.037, 9.964, -9.849], [-2.026, 3.99, -8.537], [-6.017, 4.016, -8.52], [2.036, 7.958, -8.515], [2.034, 4.049, -8.488], [-2.025, 7.958, -8.468], [-0.011, 4.027, -7.115], [-4.012, 4.002, -7.099], [-8.008, 4.019, -7.084], [0.016, 8.004, -7.101], [-4.009, 8.021, -7.048], [-4.006, 1.996, -5.678], [-4.014, 6.001, -5.663], [-4.004, 10.036, -5.657], [-0.001, 2.021, -5.678], [-0.0, 6.012, -5.668], [2.005, 6.015, -4.253], [-2.005, 2.005, -4.253], [-2.005, 6.015, -4.253], [-2.005, 10.024, -4.253], [-6.015, 6.015, -4.253], [2.005, 8.019, -2.835], [-2.005, 4.01, -2.835], [-2.005, 8.019, -2.835], [-6.015, 4.01, -2.835], [2.005, 4.01, -2.835], [-4.01, 8.019, -1.418], [4.01, 8.019, -1.418], [0.0, 4.01, -1.418], [0.0, 8.019, -1.418], [-4.01, 4.01, -1.418], [-4.01, 10.024, 0.0], [0.0, 2.005, 0.0], [0.0, 6.015, 0.0], [-4.01, 2.005, 0.0], [-4.01, 6.015, 0.0], [-2.005, 6.015, 1.418], [-2.005, 10.024, 1.418], [-6.015, 6.015, 1.418], [2.005, 6.015, 1.418], [-2.005, 2.005, 1.418], [-2.005, 8.019, 2.835], [-6.015, 4.01, 2.835], [2.005, 4.01, 2.835], [2.005, 8.019, 2.835], [-2.005, 4.01, 2.835], [0.0, 4.01, 4.253], [0.0, 8.019, 4.253], [-4.01, 4.01, 4.253], [-4.01, 8.019, 4.253], [0.0, 0.0, 4.253], [0.006, 6.014, 5.673], [-4.006, 2.0, 5.665], [-4.009, 6.016, 5.664], [-4.017, 10.025, 5.673], [0.004, 2.003, 5.675], [-2.005, 6.017, 7.076], [-2.004, 10.024, 7.071], [-2.005, 1.989, 7.085], [-6.004, 6.017, 7.088], [2.003, 6.013, 7.106], [-2.008, 8.023, 8.478], [-2.052, 4.005, 8.491], [-5.962, 4.002, 8.498], [2.052, 8.022, 8.523], [1.97, 3.996, 8.518], [0.008, 8.054, 9.878], [-4.018, 7.994, 9.891], [-0.08, 3.945, 9.905], [-7.928, 4.011, 9.928], [-4.001, 3.966, 9.993], [-0.066, 6.007, 11.224], [-3.884, 10.0, 11.299], [-4.066, 6.024, 11.373], [0.016, 9.971, 11.414], [0.01, 1.983, 11.395], [1.997, 6.081, 12.869], [-6.034, 6.979, 12.916], [-2.003, 6.624, 12.914], [-1.967, 1.137, 12.977], [-1.98, 9.596, 13.21], [-3.763, 11.43, 15.752], [-4.581, 3.523, 15.639], [-1.818, 5.528, 15.668], [-6.354, 6.124, 15.722], [-0.345, 8.335, 15.833], [-1.765, 2.204, 15.694], [-3.608, 8.236, 15.856], [1.627, 5.608, 15.81], [-4.055, 5.883, 17.305], [1.951, 7.92, 17.346], [-0.069, 3.867, 17.18], [-2.041, 9.885, 17.447], [0.262, 6.182, 18.748], [-5.647, 4.188, 18.832], [-4.406, 10.302, 18.881], [-2.38, 4.26, 18.791], [-5.753, 7.535, 18.73], [0.285, 9.501, 18.931], [-2.448, 7.574, 18.919], [-0.408, 1.58, 18.755]]}}], "notes_on_the_results": {"notes": ["in cells 1 and 2 the two interfaces together are rich in the semiconductor's anions, as the search could choose among a face's endings and add atoms; a real contact with fewer to draw on could have another barrier", "the search could add or remove atoms at the chemical potentials given, as if from a reservoir, and the interface energy includes what that gained; had the two crystals been their only source, with pure elements left over, the same cells would give 0.94 J/m², or less if those elements reacted in turn", "the calculated gap is 0.2 to 0.4 eV narrower than the measured one"]}, "run_times": ["structure search with the learned potential PET-MAD, 2 runs (129 to 132 atoms): 360 to 380 s each on 16 vCPUs (Intel Xeon).", "r²SCAN relaxation in our DFT code, 2 runs (129 to 132 atoms): 149 to 210 s each on 16 vCPUs (AMD EPYC, Intel Xeon).", "r²SCAN single point in our DFT code (132 atoms): 219 s on 60 vCPUs (AMD EPYC).", "r²SCAN single point in our DFT code (129 atoms): 120 s on 60 vCPUs (AMD EPYC)."]}